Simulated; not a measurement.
{"formula": "SrNiZn2Ga", "space_group": "P4/mmm", "property": "plasma frequency and Fermi velocity", "method": {"name": "r²SCAN", "program": "The DFT code and BoltzTraP2 26.3.1", "known_error": "In our tests on 28 metals, its plasma frequencies missed the measured ones by 13% in the median and were mostly too high, most of all in the magnets Fe and FeSn, at 1.7 and 2.6 times the measured."}, "notes": ["BoltzTraP2 interpolated the bands from 200 irreducible k-points. The sums over the Fermi surface are at 300 K, without spin–orbit coupling. The plasma frequency is Drude's, unscreened. All electrons are taken to have one mean free path λ, which isn't calculated. Correlations that make electrons heavier are left out.", "These are the figures of the magnetic order that is given, and can change much with that order."], "caution": "The crystal's structure or ground state is in some doubt; see the notes after the results.", "values": {"plasma_frequency_eV": 4.14, "rms_fermi_velocity_1e5_m_per_s": 4.63, "resistivity_times_mean_free_path_1e-16_ohm_m2": 15.5, "lowest_plasma_frequency_eV": 3.82, "highest_plasma_frequency_eV": 4.72, "resistivity_times_mean_free_path_along_best_axis_1e-16_ohm_m2": 11.8, "resistivity_times_mean_free_path_along_worst_axis_1e-16_ohm_m2": 18.4, "spin_polarisation_of_current_percent": 5}, "structure": {"cell": {"a": 4.667, "c": 4.56}, "sites": [["Sr", "1a", 0, 0, 0], ["Ni", "1d", 0.5, 0.5, 0.5], ["Zn", "2e", 0, 0.5, 0.5], ["Ga", "1c", 0.5, 0.5, 0]], "relaxed_in": "r²SCAN", "starting_structure": "a calculated one from the Alexandria database"}, "ground_state": {"method": "r²SCAN", "program": "dft", "energy_above_hull_meV_per_atom": 92, "magnetic_order": "ferromagnetic", "kind_of_order_is_decided_in_this_method": false}, "notes_on_the_results": {"notes": ["The plasma frequency is 3.82 eV in the ab plane and 4.72 along c, with a root mean square of 4.14.", "The resistivity times λ is 18.4 × 10⁻¹⁶ Ω m² in the ab plane and 11.8 along c, with a harmonic mean of 15.5.", "The mean plasma frequency is 3.00 eV for the majority spin and 2.86 eV for the minority spin, which add in squares. In these sums the two spins have 0.35 and 0.25 states per eV and atom, with root-mean-square velocities of 4.40 and 4.94 × 10⁵ m/s. With one relaxation time, the current's spin polarisation is 5%, in favour of the majority spin.", "The remaining notes are on the crystal's structure and ground state.", "The magnetic order is undecided, since the lowest states are too close to rank with confidence. DFT often gives a metal weak moments that the real one lacks, so this one's may not be real."]}, "run_times": {"this_property": ["r²SCAN single point with band energies (5 atoms, 864 k-points, bands at 80 k-points, spin-polarised): 53 s on 4 vCPUs (Intel Xeon).", "r²SCAN single point with band energies, 2 runs (5 atoms, 864 k-points, spin-polarised): 10 s (bands at 320 k-points) and 29 s (bands at 200 k-points) on 16 vCPUs.", "BoltzTraP2, band interpolation and Boltzmann transport, 2 runs (5 atoms, 8 bands): 11 s (80 irreducible k-points) and 13 s (200 irreducible k-points) on 4 vCPUs (Intel Xeon).", "Together these used 16 vCPU-minutes."]}}